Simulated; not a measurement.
{"formula": "CaBi4S7", "space_group": "Cm", "property": "piezoelectric response", "method": {"name": "r²SCAN+rVV10, from the Berry phases and stresses of strained cells, the Born charges and the vibrations at Γ, at 0 K, with the response to a field in r²SCAN", "program": "dft", "known_error": "In our tests of r²SCAN on three crystals like wurtzite, d₃₃ was 2 to 20% from the measured one, and a soft crystal's coefficients, or those whose electrons' and atoms' parts largely cancel, can be much further off."}, "notes": ["The coefficients are the independent ones of one domain, in Voigt's notation, with x along a and y in the plane of a and b. e is for a held strain, and d for a free crystal. Both change sign in the inverted crystal.", "The values leave out spin–orbit coupling.", "The remaining notes are on the crystal's structure and ground state.", "Without spin–orbit coupling, the gap in r²SCAN+rVV10 of a compound of Pb, Bi or Po can be far wider than the real one, as it is in PbTe and Bi₂Te₃.", "With spin–orbit coupling a gap in r²SCAN+rVV10 is usually too narrow, so it needn't be nearer the real one than the gap without."], "caution": "Some of these results are doubtful; see the notes after them.", "structure": {"cell": {"a": 13.419, "b": 3.987, "c": 11.855, "beta": 104.1}, "sites": [["Ca", "2a", 0, 0, 0], ["Bi", "2a", 0.1259, 0, 0.4453], ["Bi", "2a", 0.2505, 0, 0.8616], ["Bi", "2a", 0.425, 0, 0.5844], ["Bi", "2a", 0.767, 0, 0.1867], ["S", "2a", 0.0703, 0, 0.656], ["S", "2a", 0.1399, 0, 0.2152], ["S", "2a", 0.3804, 0, 0.072], ["S", "2a", 0.4801, 0, 0.3836], ["S", "2a", 0.6421, 0, 0.9705], ["S", "2a", 0.7868, 0, 0.4591], ["S", "2a", 0.8569, 0, 0.7868]], "relaxed_in": "r²SCAN+rVV10", "starting_structure": "a calculated one from the Alexandria database"}, "values": {"largest_longitudinal_e_C_per_m2": null, "largest_longitudinal_d_pC_per_N": null, "largest_shear_d_pC_per_N": null, "size_of_hydrostatic_d_pC_per_N": null, "largest_longitudinal_g_mV_m_per_N": null, "largest_thickness_coupling_k2_percent": null, "largest_shear_thickness_coupling_k2_percent": null, "largest_clamped_film_e31f_C_per_m2": null, "largest_harvesting_figure_GPa": null, "e_C_per_m2": null, "d_pC_per_N": null}, "ground_state": {"method": "r²SCAN+rVV10", "program": "dft", "energy_above_hull_meV_per_atom": 24, "magnetic_order": "none"}, "notes_on_the_results": {"notes": ["No reliable coefficients were found. With the atoms free, the lowest eigenvalue of the elastic constants, which counts a shear's constant twice, is −148.7 GPa, and still −33.5 GPa with the vibrations and strains stiffened by their likely error, so in this method the structure is mechanically unstable. The lowest eigenvalue belongs to a strain in the proportions ε₄ = 1, ε₆ = −0.5, with x along a and y in the plane of a and b. What the strained cells gave in r²SCAN+rVV10 follows. Those numbers are for a cell that is held in this shape, and don't count as results. Elastic constants, with the atoms free and no field: C₁₁ = 66.8, C₁₂ = 27.7, C₁₃ = 24.9, C₂₂ = 95.8, C₂₃ = 14.4, C₃₃ = 51.6, C₄₄ = −55.5, C₅₅ = 21.6, C₆₆ = 9.1, C₁₅ = −12.2, C₂₅ = −3.5, C₃₅ = 1.4 and C₄₆ = 39.7 GPa. Piezoelectric stress coefficients, with x along a and y in the plane of a and b: e₁₁ = −0.23, e₁₂ = 0.50, e₁₃ = 0.66, e₁₅ = −0.24, e₂₄ = −12.31, e₂₆ = 7.57, e₃₁ = −0.76, e₃₂ = −0.84, e₃₃ = −1.20 and e₃₅ = 0.08 C/m².", "The lowest vibration at Γ, at 9 cm⁻¹, is too near zero to tell whether the crystal would distort."]}, "run_times": {"this_property": ["r²SCAN+rVV10 finite-difference Γ-point phonons with their ground state, 2 runs (12 atoms): 3.3 min (80 k-points) and 11 min (320 k-points) on 16 vCPUs (AMD EPYC).", "r²SCAN DFPT permittivity and Born charges with their ground state (12 atoms, 80 k-points, further k-points of its own for the field's response): 94 s on 16 vCPUs (AMD EPYC).", "r²SCAN+rVV10 single point with Berry-phase polarisation, 9 runs (12 atoms, 243 k-points): 14 to 24 s each on 16 vCPUs (AMD EPYC), summing to 2.9 min.", "Together these used 4.9 vCPU-hours."]}}